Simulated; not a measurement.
{"series": "the step Si–H–Si → Si–Si + H on a nearby anion, in a cell of charge +1, at the O vacancy of amorphous SiO₂ in a stack of amorphous La₂O₃ on amorphous SiO₂, by its depth at interface 1, amorphous La₂O₃ under amorphous SiO₂", "what_changes": "its depth, and with it the local bonds and strain, which differ from site to site", "about": "These values are gathered from the members' own records, and the series may have further members that aren't given here. A pair of members is compared in the methods that have both. The methods disagree on it if two put it in opposite orders, each by more than any stated margin, and it's otherwise too close to tell if one is within that margin. Signs are counted likewise. A percentage is null where the mean size is within the margin. Agreement between methods doesn't show that they're right.", "quantities": [{"quantity": "the barrier from the start, in eV", "methods_and_checks": ["Plane-wave PAW DFT, with waves that fade out about a cutoff of 510 eV and end at 561, the one k-point (¼, ¼, ¼) and 0.01 eV of Gaussian smearing. A learned potential proposed each route, and r²SCAN and HSE06 each relaxed its ends and its elastic band, unless a member's note says otherwise. The other hybrids are single points on HSE06's path, and the other functionals on r²SCAN's. Each member has its own lowest route, so the partner atoms can differ, as well as what the series changes. A route has a start and an end. Each is this route's own local minimum, with the reactants or the products side by side, and their lowest form can lie well under it. Against 10 measured activation energies of H₂'s reaction with dangling bonds and of the H's loss, with zero-point terms, HSE06 was 0.35 eV off on average (16% of their size). That missed our marks, but beat predicting no change between like cases. The others' mean misses were: HISS 0.36 eV (17%), r²SCAN 0.39 eV (18%). At the Si and Ge of a channel, its barriers counted from H₂ in the gas were on average 0.33 eV too low (21%), and its energies to free an H atom 0.48 eV too high (18%). Some of the measured barriers count from H₂ dissolved in the oxide, which could move that first error by 0.1 eV (6%) either way. Those are all in Si, SiGe, SiC or SiO₂, and no other material's, passivant's or step's energy was checked."], "members": [{"member": "at a depth of 1.2 Å (O38, which was bonded to four O)", "note": "In r²SCAN the program warned that an end may lie above its minimum, which would make the barrier from it too low. In r²SCAN the path dips at least 0.08 eV under its end on that side of the top, so the barrier from that dip is higher. In r²SCAN another route's end, with the products placed otherwise, lies 1.11 eV under this one's, so the barrier from there is that much higher. The two paths differ in whether La34–O64 changes, so some of the functionals' spread may come from that.", "HSE06": 2.02, "HISS": 2.2, "r²SCAN": 1.99}, {"member": "at a depth of 5.9 Å (O179, which was bonded to four O)", "note": "In r²SCAN another route's end, with the products placed otherwise, lies 0.45 eV under this one's, so the barrier from there is that much higher.", "HSE06": 2.33, "HISS": 2.57, "r²SCAN": 2.38}], "agreement": {"margin": 0.05, "all methods": {"on_each_member's_sign": {"agree": 2, "disagree": 0}, "on_each_pair's_order": {"agree": 1, "disagree": 0}}, "HISS against HSE06": {"on_each_member's_sign": {"agree": 2, "disagree": 0}, "on_each_pair's_order": {"agree": 1, "disagree": 0}, "mean_difference": 0.21, "mean_absolute_difference_as_percent_of_the_mean_size": 9.7, "mean_absolute_difference_in_changes_between_members_as_percent_of_their_mean_size": 19.4}, "r²SCAN against HSE06": {"on_each_member's_sign": {"agree": 2, "disagree": 0}, "on_each_pair's_order": {"agree": 1, "disagree": 0}, "mean_difference": 0.01, "mean_absolute_difference_as_percent_of_the_mean_size": 1.8, "mean_absolute_difference_in_changes_between_members_as_percent_of_their_mean_size": 25.8}}}, {"quantity": "the reverse barrier, in eV", "methods_and_checks": ["Plane-wave PAW DFT, with waves that fade out about a cutoff of 510 eV and end at 561, the one k-point (¼, ¼, ¼) and 0.01 eV of Gaussian smearing. A learned potential proposed each route, and r²SCAN and HSE06 each relaxed its ends and its elastic band, unless a member's note says otherwise. The other hybrids are single points on HSE06's path, and the other functionals on r²SCAN's. Each member has its own lowest route, so the partner atoms can differ, as well as what the series changes. A route has a start and an end. Each is this route's own local minimum, with the reactants or the products side by side, and their lowest form can lie well under it. Against 10 measured activation energies of H₂'s reaction with dangling bonds and of the H's loss, with zero-point terms, HSE06 was 0.35 eV off on average (16% of their size). That missed our marks, but beat predicting no change between like cases. The others' mean misses were: HISS 0.36 eV (17%), r²SCAN 0.39 eV (18%). At the Si and Ge of a channel, its barriers counted from H₂ in the gas were on average 0.33 eV too low (21%), and its energies to free an H atom 0.48 eV too high (18%). Some of the measured barriers count from H₂ dissolved in the oxide, which could move that first error by 0.1 eV (6%) either way. Those are all in Si, SiGe, SiC or SiO₂, and no other material's, passivant's or step's energy was checked."], "members": [{"member": "at a depth of 1.2 Å (O38, which was bonded to four O)", "note": "In r²SCAN the program warned that an end may lie above its minimum, which would make the barrier from it too low. In r²SCAN the path dips at least 0.08 eV under its end on that side of the top, so the barrier from that dip is higher. In r²SCAN another route's end, with the products placed otherwise, lies 1.11 eV under this one's, so the barrier from there is that much higher. The two paths differ in whether La34–O64 changes, so some of the functionals' spread may come from that.", "HSE06": 1.92, "HISS": 2.04, "r²SCAN": 1.71}, {"member": "at a depth of 5.9 Å (O179, which was bonded to four O)", "note": "In r²SCAN another route's end, with the products placed otherwise, lies 0.45 eV under this one's, so the barrier from there is that much higher.", "HSE06": 1.25, "HISS": 1.35, "r²SCAN": 1.16}], "agreement": {"margin": 0.05, "all methods": {"on_each_member's_sign": {"agree": 2, "disagree": 0}, "on_each_pair's_order": {"agree": 1, "disagree": 0}}, "HISS against HSE06": {"on_each_member's_sign": {"agree": 2, "disagree": 0}, "on_each_pair's_order": {"agree": 1, "disagree": 0}, "mean_difference": 0.11, "mean_absolute_difference_as_percent_of_the_mean_size": 6.9, "mean_absolute_difference_in_changes_between_members_as_percent_of_their_mean_size": 3.0}, "r²SCAN against HSE06": {"on_each_member's_sign": {"agree": 2, "disagree": 0}, "on_each_pair's_order": {"agree": 1, "disagree": 0}, "mean_difference": -0.15, "mean_absolute_difference_as_percent_of_the_mean_size": 9.5, "mean_absolute_difference_in_changes_between_members_as_percent_of_their_mean_size": 17.9}}}, {"quantity": "the reaction energy, in eV", "methods_and_checks": ["Plane-wave PAW DFT, with waves that fade out about a cutoff of 510 eV and end at 561, the one k-point (¼, ¼, ¼) and 0.01 eV of Gaussian smearing. A learned potential proposed each route, and r²SCAN and HSE06 each relaxed its ends and its elastic band, unless a member's note says otherwise. The other hybrids are single points on HSE06's path, and the other functionals on r²SCAN's. Each member has its own lowest route, so the partner atoms can differ, as well as what the series changes. A route has a start and an end. Each is this route's own local minimum, with the reactants or the products side by side, and their lowest form can lie well under it. Against 10 measured activation energies of H₂'s reaction with dangling bonds and of the H's loss, with zero-point terms, HSE06 was 0.35 eV off on average (16% of their size). That missed our marks, but beat predicting no change between like cases. The others' mean misses were: HISS 0.36 eV (17%), r²SCAN 0.39 eV (18%). At the Si and Ge of a channel, its barriers counted from H₂ in the gas were on average 0.33 eV too low (21%), and its energies to free an H atom 0.48 eV too high (18%). Some of the measured barriers count from H₂ dissolved in the oxide, which could move that first error by 0.1 eV (6%) either way. Those are all in Si, SiGe, SiC or SiO₂, and no other material's, passivant's or step's energy was checked."], "members": [{"member": "at a depth of 1.2 Å (O38, which was bonded to four O)", "note": "In r²SCAN the program warned that an end may lie above its minimum, which would make the barrier from it too low. In r²SCAN the path dips at least 0.08 eV under its end on that side of the top, so the barrier from that dip is higher. In r²SCAN another route's end, with the products placed otherwise, lies 1.11 eV under this one's, so the barrier from there is that much higher. The two paths differ in whether La34–O64 changes, so some of the functionals' spread may come from that.", "HSE06": 0.1, "HISS": 0.16, "r²SCAN": 0.27}, {"member": "at a depth of 5.9 Å (O179, which was bonded to four O)", "note": "In r²SCAN another route's end, with the products placed otherwise, lies 0.45 eV under this one's, so the barrier from there is that much higher.", "HSE06": 1.07, "HISS": 1.21, "r²SCAN": 1.23}], "agreement": {"margin": 0.05, "all methods": {"on_each_member's_sign": {"agree": 2, "disagree": 0}, "on_each_pair's_order": {"agree": 1, "disagree": 0}}, "HISS against HSE06": {"on_each_member's_sign": {"agree": 2, "disagree": 0}, "on_each_pair's_order": {"agree": 1, "disagree": 0}, "mean_difference": 0.1, "mean_absolute_difference_as_percent_of_the_mean_size": 17.1, "mean_absolute_difference_in_changes_between_members_as_percent_of_their_mean_size": 8.2}, "r²SCAN against HSE06": {"on_each_member's_sign": {"agree": 2, "disagree": 0}, "on_each_pair's_order": {"agree": 1, "disagree": 0}, "mean_difference": 0.165, "mean_absolute_difference_as_percent_of_the_mean_size": 28.2, "mean_absolute_difference_in_changes_between_members_as_percent_of_their_mean_size": 1.0}}}]}